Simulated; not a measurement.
{"formula": "Rb2MgSnF6", "space_group": "Fm-3m", "property": "effective masses", "method": {"name": "r²SCAN without spin–orbit coupling or phonons, as the bare bands' conductivity masses, averaged over each edge's carriers at 300 K", "program": "The DFT code and BoltzTraP2 26.3.1", "known_error": "We have no test on bands as narrow as its holes', whose masses depend strongly on the functional, and whose real carriers often hop as small polarons, while in our tests the electrons' masses of 12 semiconductors were 8% off HSE06's."}, "notes": ["The distance to the next band is the least at one k-point, among the states within 0.1 eV of the edge.", "Spin–orbit coupling on its heavy atoms can change the masses markedly.", "The remaining notes are on the crystal's structure and ground state.", "The gap of a halide in r²SCAN is typically 25 to 35% too narrow, by our tests."], "values": {"electron_mass_mₑ": 1.4, "electron_density_of_states_mass_mₑ": 5.1, "effective_density_of_conduction_states_at_300_K_per_cm3": 2.9e+20, "conduction_bottom_at": "L", "distance_to_the_next_conduction_band_eV": 0.41, "hole_mass_mₑ": 4.1, "hole_density_of_states_mass_mₑ": 14, "effective_density_of_valence_states_at_300_K_per_cm3": 1.3e+21, "valence_top_at": "W", "distance_to_the_next_valence_band_eV": 2.81}, "structure": {"cell": {"a": 8.716}, "sites": [["Rb", "8c", 0.25, 0.25, 0.25], ["Mg", "4a", 0, 0, 0], ["Sn", "4b", 0.5, 0.5, 0.5], ["F", "24e", 0.229, 0, 0]], "relaxed_in": "r²SCAN", "starting_structure": "a calculated one from the Alexandria database"}, "ground_state": {"method": "r²SCAN", "program": "dft", "energy_above_hull_meV_per_atom": 78, "magnetic_order": "none"}, "run_times": {"this_property": ["r²SCAN single point with band energies, 2 runs (10 atoms, 4×4×4 k-mesh): 7 s (bands at 20 k-points) and 10 s (bands at 123 k-points) on 4 vCPUs (Intel Xeon).", "r²SCAN single point with band energies, 3 runs (10 atoms, 4×4×4 k-mesh): from 5 s (bands at 240 k-points) to 17 s (bands at 320 k-points) on 16 vCPUs (Intel Xeon), summing to 35 s.", "BoltzTraP2, band interpolation and Boltzmann transport (10 atoms, 4 bands, 343 irreducible k-points): 4 s on 4 vCPUs (AMD EPYC).", "Together these used 11 vCPU-minutes."]}}